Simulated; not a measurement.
{"fragment": "SiH3SiH2", "formula": "Si2H5", "covered_by": "Ti*, 24 in the cell, or 17.6 a nm²", "face": "C54-TiSi₂(111)", "about": "Part of a network of reactions for the thermal atomic layer deposition of TiSi2 on itself. The slab was cut from the crystal at rev-vdW-DF2's lattice (a = 4.805, b = 8.267, c = 8.541 Å), and is 6.9 Å thick, with its lowest 42% of atoms held and Si outermost. In rev-vdW-DF2 it had the lowest surface energy of 26 endings of 9 low-index faces that aren't polar, each in its smallest cell, at chemical potentials midway between those of the film's equilibria with its two neighbouring solids. In rev-vdW-DF2's tests of this slab with Cl, CO and an adatom, a finer k-mesh than the energies' moved an energy of adsorption by up to 0.01 eV (1.1%), a wider cell (where the site was the same) by 0.006 eV (0.5%), and more held layers by 0.04 eV (3.5%), where the percentages are of those energies' mean size. The film is taken to be this form of the crystal, though it may grow in another, or be amorphous.", "method": "Plane-wave PAW DFT in our DFT code. rev-vdW-DF2 made the structures and vibrations, from starts that learned potentials proposed, and r²SCAN+rVV10, optB88-vdW and RPBE are single points on those structures. optB88-vdW is close kin to rev-vdW-DF2, so their agreement shows little. RPBE has no dispersion, so it binds large fragments too weakly, to the slab and to each other. A star marks what is adsorbed. Energies are electronic, with no zero-point energy unless they say so. PET-MAD ran with D3 dispersion. The slab is Ti24Si48, with its lowest 30 atoms held, in a cell of 1.36 nm² by 27.5 Å, with a dipole correction. Its k-mesh is 2×2 shifted for structures and 3×3 for energies, which are extrapolated from a Gaussian smearing of 0.2 eV. Each energy had a search for lower electronic states. rev-vdW-DF2's also tested for a magnet, and the other methods have spin only where it found one. In a bond or a structure the slab's atoms are marked (s) and the layer's (l), and z is from the slab's highest atom under the layer alone. Atoms count as bonded within 1.22 times the sum of their covalent radii plus 0.1 Å, and hollows of different stacking aren't told apart. Wavenumbers are with the slab held still, so by the reduced mass the stretch of a bond to one of its atoms is too low, by up to about half where that atom is much the lighter. The layer is held still too, so the stretch of a heavy atom's bond to one of its light atoms can be several times too low. The layer serves as the surface. Its atoms stay near their places in the lowest arrangement found in which all touch the slab, and none of the slab's moves by over about 1.8 Å. Each energy is taken against that layer alone. Whatever the equation names is added to the whole layer. Whether such a layer would form, or last at a process's temperature, isn't tested here.", "the_layer_alone_in_rev-vdW-DF2": {"copies_by_their_bonds": {"Ti to 2 Si": 6, "Ti to 1 Si": 6, "Ti to 4 Si and 2 Ti": 6, "Ti to 3 Si and 1 Ti": 6}, "contacts_of_bonding_length_between_copies": {"Ti–Ti": 78}, "it_rebuilds_the_face": "It moves atoms of the slab by up to about 0.9 Å."}, "known_errors": ["Against 9 binding energies of H, O and small molecules on Ru, Rh and Ir, derived from measurements, the mean absolute error was 0.33 eV (29% of the mean size) in rev-vdW-DF2, 0.49 (43%) in r²SCAN+rVV10, 0.33 (29%) in optB88-vdW and 0.29 (25%) in RPBE. In rev-vdW-DF2, all of them were too strong. RPBE's error is mostly that of NH₃ and two alkanes, which it binds too weakly or not at all. In rev-vdW-DF2, 7 differences between them of over 0.2 eV (0.61 on average) were 25% off, and 100% had the right sign. So rev-vdW-DF2 missed our pass mark (0.2 eV and 25%, with differences under 50% off and 85% right in sign). Trends between faces are barely tested. No measured case had a halogen, a precursor or a large ligand, or was on Mo or a compound.", "That check is of clean faces. Among spectators only two values were checked, water's binding among O on Ru and CO's barrier to burning among O on Rh (with 0.44 of a layer, against the measured 0.5), and the mean absolute error was 0.18 eV (20% of the mean size) in rev-vdW-DF2, 0.33 (37%) in r²SCAN+rVV10, 0.18 (21%) in optB88-vdW and 0.27 (30%) in RPBE. These are too few for a pass.", "A lower arrangement may exist. A fragment that is no step's reactant has seldom had such a start.", "Of 161 random states and tops on covered faces, a search twice as long from another seed found one lower by over 0.1 eV for 29 (18%), by 1.12 eV at most, and only a higher one for 25. It found one for 1 of the 2 that had none.", "In 14 random cases with no spin in the narrower cells, VASP's r²SCAN+rVV10 gave the saddles' heights over their two ends within 0.008 eV of this program's on average (1.0% of their mean size), and 0.04 eV at worst."], "search": "The learned potential PET-MAD relaxed 40 starts, and then 16 changes to the lowest. Another learned potential relaxed the lowest again, with more starts. DFT relaxed 3 of the proposed structures.", "reaction": "2 SiH4(g) → SiH3SiH2* + 1.5 H2(g)", "its_energy_eV": {"clean": {"rev-vdW-DF2": -0.53, "r²SCAN+rVV10": -0.53, "optB88-vdW": -0.48, "RPBE": 0.12}}, "in_rev-vdW-DF2": {"bonded": "Si to 4 Ti; H to 1 Ti (×3); Si to 2 Ti", "bonded_on_the_clean_face": "Si to 1 Si and 1 Ti; H to 1 Ti", "bonds_to_the_slab_Å": {"Si1–Ti(l)": [2.51, 2.56, 2.57, 2.59], "H2–Ti(l)": [2.13], "H3–Ti(l)": [2.14], "Si4–Ti(l)": [2.63, 2.65], "H5–Ti(l)": [1.93]}, "own_bonds_Å": {"Si1–H2": 1.58, "Si1–H3": 1.59, "Si1–Si4": 2.85, "Si4–H5": 1.65, "Si4–H6": 1.51, "Si4–H7": 1.51}, "bader_charge_e": -1.78, "bader_charges_e": {"Si1": 0.23, "H2": -0.67, "H3": -0.67, "Si4": 1.32, "H5": -0.66, "H6": -0.66, "H7": -0.66}, "work_function_eV": {"the_layer_alone": 3.52, "with_it": 4.05}, "moment_of_the_cell_μB": {"the_layer_alone": 4.54, "with_it": 3.41}, "wavenumbers_cm-1": "44 151 185 244 259 295 297 398 420 474 575 624 804 879 965 1217 1359 1620 1622 2042 2065", "structure_Å": "Si1 0.00 0.00 3.43; H2 -1.14 -0.70 4.28; H3 0.26 1.33 4.26; Si4 2.41 -1.28 4.24; H5 3.94 -1.89 4.37; H6 2.68 -0.12 5.17; H7 1.75 -2.31 5.12; Ti(l) 1.61 -1.03 1.73; Ti(l) 1.20 2.06 2.48; Ti(l) -1.74 -1.68 2.49; Ti(l) -0.55 0.37 1.01; Ti(l) 4.28 -1.87 2.47"}, "doubts": ["Some of these results are doubtful; see the notes after them."], "notes_on_the_results": {"doubts": ["SiH3SiH2* has a moment in r²SCAN+rVV10 that differs from rev-vdW-DF2's by over 2 μB, so that energy may include the slab's own magnetism."]}, "run_times": ["a search for a fragment's layers with the learned potential PET-MAD (104 atoms): 3,936 s on 16 vCPUs (AMD EPYC).", "anneals by molecular dynamics, and relaxations with a learned potential, and not DFT (96 atoms): 111 s on one shared H100.", "relaxations with a learned potential, and not DFT, 2 runs (96 to 103 atoms): 1 to 33 s each on one shared H100.", "rev-vdW-DF2 relaxation of a slab in our DFT code, 7 runs (96 to 103 atoms): 233 to 1,362 s each on 16 vCPUs (AMD EPYC, Intel Xeon).", "rev-vdW-DF2 single point on a slab in our DFT code, with a search for lower electronic states, 3 runs (96 atoms): 186 to 1,286 s each on 16 vCPUs (AMD EPYC).", "a search for a fragment's poses with the learned potential PET-MAD (103 atoms): 334 s on 16 vCPUs (AMD EPYC).", "r²SCAN+rVV10 single point on a slab in our DFT code, with a search for lower electronic states (96 atoms): 538 s on 16 vCPUs (AMD EPYC).", "optB88-vdW single point on a slab in our DFT code, with a search for lower electronic states (96 atoms): 367 s on 16 vCPUs (AMD EPYC).", "RPBE single point on a slab in our DFT code, with a search for lower electronic states (96 atoms): 251 s on 16 vCPUs (AMD EPYC).", "rev-vdW-DF2 single point on a slab in our DFT code, with a search for lower electronic states (103 atoms): 1,153 s on 32 vCPUs (AMD EPYC).", "rev-vdW-DF2 force constants of an adsorbate by finite differences in our DFT code, 2 runs (103 atoms): 894 to 2,247 s each on 16 vCPUs (Intel Xeon).", "r²SCAN+rVV10 single point on a slab in our DFT code, with a search for lower electronic states (103 atoms): 399 s on 32 vCPUs (AMD EPYC).", "optB88-vdW single point on a slab in our DFT code, with a search for lower electronic states (103 atoms): 353 s on 32 vCPUs (Intel Xeon).", "RPBE single point on a slab in our DFT code, with a search for lower electronic states (103 atoms): 297 s on 32 vCPUs (AMD EPYC)."]}